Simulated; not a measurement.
{"formula": "MgZn2", "space_group": "Fd-3m", "property": "relaxed structure and formation energy", "method": {"name": "r²SCAN", "program": "dft", "known_error": "On alloys and other crystals with few anions or none in our tests, it missed measured formation enthalpies by 0.05 eV per atom and volumes by 1.5% on average. Its competing phases and elements may have used any of our builds. Put on one zero, their energies agreed within 0.13 meV per atom in nine of ten, but about one magnetic run in fifty ended in another state."}, "notes": ["A learned potential took the relaxation's first steps, and DFT finished it. No distortion of lower symmetry was looked for, except any that an order of spins or orbitals brings, so the crystal may be unstable against one.", "The hull is built from a list of measured and predicted phases of these elements, in the same method. Most of those were relaxed by a learned potential and then loosely by DFT, which in a few left the potential's cell as it was.", "The states at the Fermi level are averaged over about 0.1 eV.", "The formation energy is relative to hcp Mg and hcp Zn.", "The relaxed crystal is itself among the listed phases, one from the Materials Project."], "values": {"formation_energy_eV_per_atom": -0.155, "energy_above_hull_meV_per_atom": 10, "cohesive_energy_eV_per_atom": 1.71, "band_gap_eV": 0.0, "states_at_fermi_level_per_eV_per_atom": 0.18, "unenhanced_sommerfeld_coefficient_mJ_per_K2_per_mol_of_atoms": 0.43, "density_g_per_cm3": 5.34, "volume_Å3_per_atom": 16.09, "magnetic_order": "none", "dimensions_of_bonding": 3, "is_polar": false, "nearest_neighbours_Å": {"Zn–Zn": 2.57, "Mg–Zn": 3.02}, "neighbours": {"Mg": "12 Zn at 3.02 Å and 4 Mg at 3.15 Å", "Zn": "6 Zn at 2.57 Å and 6 Mg at 3.02 Å [icosahedron]"}, "lowest_mixture_of_other_formulas": [{"formula": "Mg4Zn7", "space_group": "C2/m", "share_of_atoms": 0.856, "formation_energy_eV_per_atom": -0.154}, {"formula": "Mg2Zn11", "space_group": "Pm-3", "share_of_atoms": 0.144, "formation_energy_eV_per_atom": -0.084, "structure_is_from": "the Materials Project"}], "energy_above_that_mixture_meV_per_atom": -11}, "measured": ["Measured on MgZn2 (P63/mmc): band gap 0 eV (metallic, no gap).", "Measured on MgZn2 (phase not stated): band gap 0 eV (metallic, no gap).", "Measured on MgZn2 (η', distorted Ni2In (B8_2) type, P21/m): density 4.34 g/cm³ (density from lattice constants, precipitate in Al-Zn-Mg alloy, electron diffraction).", "Measured on MgZn2 (MgZn2 type (C14), P63/mmc): formation enthalpy -32.7 kJ/mol, or -0.113 eV/atom (298 K).", "Measured on MgZn2 (P63/mmc): formation enthalpy -32.7 kJ/mol (298 K, tin solution calorimetry).", "Measured on MgZn2 (MgZn2 type (C14), P63/mmc): formation enthalpy -32.7 kJ/mol (298 K).", "Measured on MgZn2 (P63/mmc): volume 16.23 Å³/atom (diffraction)."], "structure": {"origin_choice": 2, "cell": {"a": 7.282}, "sites": [["Mg", "8a", 0.125, 0.125, 0.125], ["Zn", "16d", 0.5, 0.5, 0.5]], "relaxed_in": "r²SCAN", "before_relaxation": {"source": "a calculated one from the Materials Project", "space_group": "Fd-3m", "origin_choice": 2, "cell": {"a": 7.284}, "sites": [["Mg", "8a", 0.125, 0.125, 0.125], ["Zn", "16d", 0.5, 0.5, 0.5]]}}, "notes_on_the_results": {"notes": ["The crystal lies 10 meV per atom above another structure of this formula, one from the Materials Project in space group P6_3/mmc. That structure has a formation energy of −0.165 eV per atom and 16.0 Å³ per atom, and is listed with 12 atoms in its primitive cell. On its own mesh of k-points, that structure's gap is zero in r²SCAN. The Materials Project or the COD lists a sample in that space group.", "No lower state came from starting with parallel spins."]}, "run_times": {"relaxation_and_ground_state": ["The learned potential PET-MAD, first guess at the structure, which DFT may not use (6 atoms): 13 s on 4 vCPUs (AMD EPYC).", "r²SCAN single point, 5 runs (6 atoms): from 6 s (5×5×5 k-mesh, spin-polarised) to 8 s (1,024 k-points) on 4 vCPUs (AMD EPYC), summing to 32 s.", "r²SCAN relaxation (6 atoms, 432 k-points, 4 steps): 7 s on 4 vCPUs (AMD EPYC).", "r²SCAN single point with band energies (6 atoms, 8×8×8 k-mesh, bands at 96 k-points): 10 s on 4 vCPUs (AMD EPYC).", "Together these used 4.1 vCPU-minutes."]}}